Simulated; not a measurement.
{"formula": "Ba2BiInSe5", "space_group": "Cmc2_1", "property": "point defect", "of": {"defect": "Sn on In's site"}, "method": {"name": "DD-RSH-CAM supercell at one k-point, with the atoms held where r²SCAN+rVV10 left them after a search in PBEsol, and corrected for its size", "program": "VASP 6.6.1, with our DFT code for the band gap and the permittivities, and pydefect 0.10.1 for the correction", "known_error": "Seventeen donors' levels were 0.19 eV from measured ones on average, but the six deeper than 0.1 eV were 0.4 off and the worst 1.7."}, "notes": ["Charges from +1 to −1 were calculated, in a supercell of 54 atoms whose images lie 11.5 Å apart. There, at one mean-value k-point, away from Γ, VASP relaxed eleven defect structures with PBEsol, and then, with r²SCAN+rVV10, the best at each charge that the defect held. A relaxation stops, often at its first step in the second functional, once it is predicted to gain under 4 meV more in the first or 8 meV in the second, and that gain is counted. One that runs out of steps may have up to 50 meV left. The size correction (after Kumagai and Oba) uses a static permittivity of 16 to 37 by axis.", "VASP then ran DD-RSH-CAM on four of the defect's structures and on the perfect cell, with the atoms held. Those are the states that were stable in r²SCAN or might become so, and the hybrid hasn't tested any other charge. The valence-band top is the perfect cell's highest level, moved by r²SCAN's step from its k-point to the true top, and the gap of 2.0 eV is DD-RSH-CAM's by our DFT code. These values leave out spin–orbit coupling, which narrows the ground state's gap by 0.10 eV. DD-RSH-CAM's share of exact exchange falls from 100% at short range to 14% at long range, which is the inverse of the crystal's electronic permittivity, and is half way between at 0.4 Å.", "Only the nearest neighbours are listed, so longer bonds may be left out."], "caution": "Some of these results are doubtful; see the notes after them.", "values": {"host_band_gap_eV": 2.03, "stable_charges": [1, 0, -1], "transition_levels": [{"charges": "+1/0", "above_valence_band_eV": 1.6, "below_conduction_band_eV": 0.43}, {"charges": "0/-1", "above_valence_band_eV": 1.64, "below_conduction_band_eV": 0.39}]}, "structure": {"cell": {"a": 4.325, "b": 19.093, "c": 13.23}, "sites": [["Ba", "4a", 0, 0.1134, 0], ["Ba", "4a", 0, 0.129, 0.3735], ["Bi", "4a", 0, 0.2163, 0.6632], ["In", "4a", 0, 0.442, 0.2438], ["Se", "4a", 0, 0.045, 0.6322], ["Se", "4a", 0, 0.2847, 0.0177], ["Se", "4a", 0, 0.3125, 0.32], ["Se", "4a", 0, 0.3585, 0.6843], ["Se", "4a", 0, 0.4957, 0.914]], "relaxed_in": "r²SCAN+rVV10", "starting_structure": "a measured one from the Crystallography Open Database"}, "ground_state": {"method": "r²SCAN+rVV10", "program": "our DFT code", "energy_above_hull_meV_per_atom": 0, "magnetic_order": "none"}, "notes_on_the_results": {"notes": ["As the Fermi level rises through the gap, the defect's charge goes from +1 to 0, then −1. (+1/0) lies 1.60 eV above the valence-band top and 0.43 eV below the conduction-band bottom. (0/−1) lies 1.64 eV above the valence-band top and 0.39 eV below the conduction-band bottom.", "Counting from the valence-band top, the study from r²SCAN+rVV10's energies, in HSE06's gap of 1.8 eV, has (+1/0) at 1.22 eV; (0/−1) unsettled at 1.49 eV. That puts (+1/0) 0.56 eV below HSE06's conduction-band bottom. That study's energy at a charge of 0 isn't plain r²SCAN's, whose self-interaction tends to spread a carrier. The trapped electron's energy is taken from its orbital, as calculated in the same structure without that carrier. Not all of that study's levels are settled.", "At a charge of +1, it has 4 Se at 2.51 to 2.59 Å, where In had 4 Se at 2.55 to 2.67 Å. At a charge of 0, with one unpaired electron and 62% of the atoms' spin on one Sn and two Se, it has 4 Se at 2.58 to 2.69 Å, where In had 4 Se at 2.55 to 2.67 Å. At a charge of −1, it has 4 Se at 2.72 to 2.91 Å, where In had 4 Se at 2.55 to 2.67 Å, and lies 0.4 Å off the site.", "With self-interaction taken out, the study in r²SCAN traps an electron 0.56 eV from the conduction-band bottom, at a charge of 0. Methods can differ by half an eV or more on such a carrier, even on one structure.", "At a charge of −1 the extra electrons spread widely from each of the search's usual starting structures that settled in PBEsol, whose conduction band lies too low. So four distorted starting structures were relaxed again at a k-point where that band lies 0.77 eV higher. The lowest structure that kept those electrons localised was relaxed in r²SCAN+rVV10 at the usual k-point, and kept them there too.", "The charge 0 is stable by only 0.02 eV, which is within this method's error, so it may not be stable at all.", "The remaining notes are on the crystal's structure and ground state.", "Spin–orbit coupling narrows the gap in r²SCAN+rVV10 little, if at all. In our tests on such compounds of Pb, Bi or Po, that gap was typically 20 to 30% narrower than HSE06's, which may itself be too wide."]}, "run_times": {"this_property": ["Our DFT code, r²SCAN DFPT permittivity and Born charges with their ground state (18 atoms, 40 k-points, further k-points of its own for the field's response): 96 s on 16 vCPUs (AMD EPYC).", "Our DFT code, RPA@r²SCAN dielectric matrix at one q-point with its ground state (18 atoms, 3 k-points, 2,279 empty bands, 100 eV screening cutoff): 3.8 min on 16 vCPUs (AMD EPYC).", "Our DFT code, DD-RSH-CAM single point (18 atoms, 24 k-points): 1.9 min on 32 vCPUs (AMD EPYC).", "Our DFT code, DD-RSH-CAM's screened stand-in single point with band energies (18 atoms, 24 k-points, bands at 1 k-point): 3.4 min on 32 vCPUs (AMD EPYC).", "Our DFT code, r²SCAN single point, 2 runs (18 atoms): 53 s (20 k-points) and 2.5 min (80 k-points) on 4 vCPUs (Intel Xeon).", "Our DFT code, r²SCAN single point with band energies (18 atoms, 20 k-points, bands at 48 k-points): 37 s on 16 vCPUs (AMD EPYC).", "Our DFT code, r²SCAN single point with band energies, 3 runs (18 atoms): from 70 s (20 k-points, bands at 6 k-points) to 82 s (60 k-points, bands at 4 k-points) on 4 vCPUs (Intel Xeon), summing to 3.9 min.", "Our DFT code, HSE06 single point with band energies (18 atoms, 24 k-points, bands at 1 k-point): 3.5 min on 32 vCPUs (AMD EPYC).", "Our DFT code, r²SCAN DFPT Γ-point phonons, permittivity and Born charges with their ground state (18 atoms, 40 k-points, further k-points of its own for the field's response): 18 min on 4 vCPUs (Intel Xeon 6975P-C).", "pydefect, finite-size charge corrections, 16 runs: 2 to 4 s each on 4 vCPUs, summing to 42 s.", "Its runs, timed or not, include those on the perfect crystal, and the semilocal search for the defect's structures."]}}